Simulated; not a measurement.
{"property": "adsorption energy", "adsorbate": "C2H6", "adsorbate_name": "ethane", "adsorbate_formula": "C2H6", "surface": "α-quartz SiO₂(0001) with 9.7 geminal silanols per nm²", "series": ["Adsorption of ethyl compounds, EtX, on α-quartz SiO₂(0001) with 9.7 geminal silanols per nm², changing the head group X", "Adsorption of the C2 hydrocarbons on α-quartz SiO₂(0001) with 9.7 geminal silanols per nm², changing the order of the C–C bond", "Adsorption of C2H6 on hydroxylated SiO₂, changing its form and face"], "definition": "The energy of the slab with one adsorbate, less those of the relaxed clean slab and the free adsorbate, so that a negative one means binding. It has no zero-point, thermal or spin–orbit term.", "method": "Plane-wave PAW DFT, with a dipole correction and Gaussian smearing of 0.01 eV, extrapolated to none. r²SCAN+rVV10 relaxed the slabs at a cutoff of 570 eV with the Γ point. rev-vdW-DF2, RPBE-D3, HSE06-D3 and ωB97M-V are self-consistent single points on those structures, at 510 eV (570 for ωB97M-V). D3 is the dftd3 library's, with zero damping for RPBE and Becke–Johnson damping for HSE06. The free adsorbate is in a box, at Γ. The DFT code's cutoffs are the middle of a smooth edge, and its single points have its search for lower electronic states. The slab's runs have no spin, and that with the adsorbate was tested for a magnetic state.", "slab": "The slab was cut from the bulk crystal, with five planes of Si. Its lowest layers are held at the bulk's places, and their cut bonds are capped with OH. Its top was annealed with the learned potential PET-MAD-S 1.6, and r²SCAN+rVV10 then chose among several forms. Its cell has 35 Si, 84 O and 28 H, and one adsorbate on one side, which is 0.70 per nm².", "search": "The learned potential PET-MAD with D3 proposed poses from 80 starts and 48 further moves. DFT took a few steps in 10 trials, and went on to relax 4. The search was for the whole molecule, and didn't look for its reactions, whose products may lie much lower. Starts were put in contact, so a barrier may lie between the gas and a structure here.", "known_errors": "Against 14 measured energies of small molecules on hydroxylated silica, r²SCAN+rVV10 failed our check. It missed them by 0.51 eV on average (95% of their mean), mostly binding too strongly, and changes between like cases by 0.30 eV (326%). The other methods' errors in the energies were 83% in rev-vdW-DF2, 78% in RPBE-D3, 101% in HSE06-D3 and 93% in ωB97M-V. All but one of those cases set a powder against the best site of a small patch of glass, which has deep hollows and strained Si. They leave out additions across a Si–O bond, by a rule made after the first results. On quartz, the one crystal, r²SCAN+rVV10's error was 5%. In 76 adsorptions of molecules on silicon and, less often, its oxide and nitride, mostly weak ones, the mean differences from our values corrected to CCSD(T) were 8% (0.05 eV) for r²SCAN+rVV10, 10% for rev-vdW-DF2, 12% for ωB97M-V, 15% for RPBE-D3 and 17% for HSE06-D3. In 70 random cases, two searches that were at least as thorough as this one differed by over 0.05 eV in five (by up to 1.2 eV, or about 50%), and in a sixth only one of them found a minimum with the molecule whole. So a lower structure is missed in a few per cent or more. In 25 cases, 1.3 to 2 times the area moved the energy by 0.02 eV on average (1%), and 0.19 at most. In 27 cases on nine crystalline faces, a slab half as thick again moved it by 0.01 eV on average (1%) and 0.08 at most, but on rutile TiO₂(110) the thickness moved it by up to 0.3 eV (12%).", "adsorption_energy_eV": {"r²SCAN+rVV10": -0.23, "rev-vdW-DF2": -0.17, "RPBE-D3": -0.2, "HSE06-D3": -0.2, "ωB97M-V": -0.23}, "agreement": "The 5 functionals agree on the sign. They span 0.06 eV, or 26% of r²SCAN+rVV10's value.", "in_r²SCAN+rVV10": {"geometry": {"about": "A bond here is a distance within 0.4 Å of the sum of two covalent radii, or 0.3 Å with H.", "binding": "No atom of it is within bonding distance of the surface, and it has no ordinary hydrogen bond.", "pair_that_comes_nearest_to_a_bond_ang": {"adsorbate H to surface O": 2.6}, "height_of_its_lowest_C_over_the_outermost_O_ang": 2.18, "its_most_changed_bonds_free_and_adsorbed_ang": {"C–H": [[1.091, 1.093], [1.091, 1.092], [1.091, 1.092], [1.091, 1.092]], "C–C": [[1.522, 1.522]]}, "largest_move_in_the_slab_but_for_H_ang": {"O": 0.02}, "shortest_distance_to_its_periodic_images_ang": 9.95}, "parts_of_the_energy_eV": {"straining_the_slab": 0.0, "straining_the_adsorbate": 0.0, "joining_the_two_in_those_shapes": -0.23}, "rVV10's_term_within_the_whole_eV": -0.15, "bader_charges_e": {"net_on_the_adsorbate's_atoms": 0.01}, "dipole_of_the_free_adsorbate_debye": 0.0, "shift_of_the_vacuum_level_on_adsorption_eV": -0.06, "structure": {"about": "In Å, from the slab's nearest atom, with z along the outward normal.", "cell_ang": [[12.878, 0.0, 0.0], [-6.439, 11.153, 0.0], [0.0, 0.0, 30.0]], "adsorbate": ["C -2.18 0.29 2.14", "C -3.04 1.31 2.88", "H -1.13 0.39 2.40", "H -2.27 0.42 1.06", "H -2.49 -0.73 2.37", "H -2.74 2.33 2.65", "H -2.96 1.18 3.96", "H -4.09 1.20 2.61"], "nearest_atoms_of_the_slab": ["H 0.00 0.00 0.00", "H -2.21 2.80 0.10", "O -2.78 -0.19 -1.41", "H -4.61 1.58 -0.02", "H -1.29 -1.96 0.11", "O -4.95 -0.19 0.09", "O -1.26 3.00 0.10", "O 0.42 0.86 -0.21", "Si -4.03 -1.09 -0.92", "O -4.20 2.44 -0.22", "O -0.34 -1.77 0.10", "O -3.29 -2.34 -0.21", "Si -0.34 2.11 -0.92", "H -5.91 -0.38 0.07", "H -3.70 -3.21 -0.02", "O -1.26 1.75 -2.20", "Si -2.32 0.65 -2.72"]}}, "orbital_levels_from_the_vacuum_eV": {"about": "A thin slab's edges differ from a thick crystal's, and may be those of either face. An empty level within 1.2 eV of the vacuum is left out.", "r²SCAN+rVV10": {"clean_slab_over_the_whole_zone": {"highest_filled": -8.37, "lowest_empty": -1.91}, "free_adsorbate": {"highest_filled": -8.42}, "with_the_adsorbate_on_the_mesh": {"highest_filled": -8.31, "lowest_empty": -1.85, "shares_of_those_on_the_adsorbate": [0.07, 0.01]}}, "HSE06": {"clean_slab_over_the_whole_zone": {"highest_filled": -9.29, "lowest_empty": -1.64}, "free_adsorbate": {"highest_filled": -9.18}, "with_the_adsorbate_on_the_mesh": {"highest_filled": -9.19, "lowest_empty": -1.58, "shares_of_those_on_the_adsorbate": [0.49, 0.02]}}}, "runs_below": "They are those on the slab with its adsorbate, and any that ran out of memory. The references' had like inputs, and are left out with their warnings. The first steps were stopped after six on purpose, which the DFT code can call a failure.", "run_times": ["search for poses with the learned potential PET-MAD-S 1.6.0 and D3 (155 atoms): 1,552 s on 16 vCPUs (AMD EPYC).", "r²SCAN+rVV10 first steps from several poses in the DFT code, 3 runs (155 atoms): 222 to 461 s each on 8 vCPUs (AMD EPYC).", "r²SCAN+rVV10 relaxation, 4 runs (155 atoms): 43 to 211 s each on 8 vCPUs (AMD EPYC).", "r²SCAN+rVV10 single point, 2 runs (155 atoms): 200 to 205 s each on 8 vCPUs (AMD EPYC).", "rev-vdW-DF2 and RPBE single points (155 atoms): 46 s on 8 vCPUs (AMD EPYC).", "HSE06 single point (155 atoms): 17 s on one H200.", "ωB97M-V single point (155 atoms): 24 s on one H200."]}